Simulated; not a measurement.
{"formula": "Rb2SnO2", "space_group": "P2_12_12_1", "property": "elastic stiffness", "method": {"name": "r²SCAN, from the stresses under strains of about 1% with the atoms relaxed, at 0 K", "program": "dft", "known_error": "In our tests of r²SCAN on semiconductors and insulators without moments, the bulk modulus was typically 6% from the measured one (167 crystals), and the shear modulus 4%, mostly too high (57)."}, "notes": ["The constants are the independent ones, in Voigt's notation, with x along a and y in the plane of a and b.", "The first three moduli are a polycrystal's, as Hill's means of Reuss's and Voigt's bounds, and they give the sound speeds and the Debye temperature. The hydrostatic bulk modulus is a single crystal's, in the limit of zero pressure. The minimum conductivity is Cahill's estimate of what vibrations alone would carry in the same solid fully disordered, at high temperature, and isn't the crystal's.", "An elastically stable crystal can still have unstable vibrations.", "The values leave out spin–orbit coupling.", "The remaining notes are on the crystal's structure and ground state.", "The gap in r²SCAN is typically 20 to 30% too narrow, by our tests."], "values": {"bulk_modulus_GPa": 19.6, "shear_modulus_GPa": 14.4, "young_modulus_GPa": 34.8, "poisson_ratio": 0.2, "elastically_stable": true, "elastic_constants_GPa": {"C11": 47.6, "C12": 11.2, "C13": 5.0, "C22": 42.0, "C23": 8.9, "C33": 37.7, "C44": 12.5, "C55": 9.6, "C66": 18.5}, "density_g_per_cm3": 4.37, "hydrostatic_bulk_modulus_GPa": 19.5, "bulk_modulus_bounds_GPa": [19.5, 19.7], "shear_modulus_bounds_GPa": [13.9, 14.9], "universal_anisotropy_index": 0.37, "bulk_over_shear_modulus": 1.36, "young_moduli_along_x_y_z_GPa": [44.4, 37.8, 35.7], "linear_compressibilities_along_x_y_z_per_TPa": [15.2, 15.3, 20.9], "longitudinal_sound_speed_km_per_s": 2.98, "transverse_sound_speed_km_per_s": 1.82, "mean_sound_speed_km_per_s": 2.01, "debye_temperature_K": 206, "minimum_lattice_thermal_conductivity_W_per_m_K": 0.44}, "structure": {"cell": {"a": 5.776, "b": 7.503, "c": 11.277}, "sites": [["Rb", "4a", -0.0092, 0.107, 0.417], ["Rb", "4a", -0.0055, 0.6443, 0.7615], ["Sn", "4a", -0.0056, 0.6105, 0.4421], ["O", "4a", -0.0171, 0.4169, 0.564], ["O", "4a", 0.1527, 0.8028, 0.5475]], "relaxed_in": "r²SCAN", "starting_structure": "a measured one from the Crystallography Open Database"}, "ground_state": {"method": "r²SCAN", "program": "dft", "energy_above_hull_meV_per_atom": 0, "magnetic_order": "none"}, "run_times": {"this_property": ["r²SCAN relaxation in a fixed cell for the elastic constants, 4 runs (20 atoms, 36 k-points): from 75 s (5 steps) to 2.8 min (6 steps) on 4 vCPUs, summing to 7.3 min.", "r²SCAN relaxation in a fixed cell for the elastic constants, 3 runs (20 atoms, 36 k-points): from 14 s (3 steps) to 23 s (5 steps) on 16 vCPUs (AMD EPYC), summing to 60 s.", "Together these used 45 vCPU-minutes."]}}